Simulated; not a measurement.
{"property": "core-level binding energies and their shifts (XPS)", "surface": "amorphous HfO₂ with 6.7 OH per nm²", "species": "CO2 (carbon dioxide), after a reaction on the surface. It has become CHO3 (with OH from the slab, bonded to the surface's Hf). Within the slab 1 Hf–O bond opened.", "structure_from": "r²SCAN+rVV10 in our DFT code relaxed it, after a search with a learned potential. That search was for the whole adsorbate and met this product on the way, so other products may lie lower, and the barrier to it wasn't calculated. In that functional it lies at -0.62 eV from the clean slab and the free adsorbate.", "series": ["Core levels of the products of the adsorption of oxidants on amorphous HfO₂ with 6.7 OH per nm², changing the oxidant", "Core levels of the products of the adsorption of CO2 on hydroxylated amorphous oxides, changing the oxide", "Core levels of the products of the adsorption of CO2 on hydroxylated HfO₂, changing its form and face"], "slab": "The slab was cut from a glass that the learned potential PET-MAD-S 1.6 quenched from the melt, and that r²SCAN+rVV10 relaxed to zero stress. Its lower part is held, and carries three split water molecules. That potential placed the water, and annealed the slab, and r²SCAN+rVV10 then chose among several forms. Here its cell has 65 O, 28 Hf, 14 H and C in all, on 1.19 nm², which makes 0.84 of the added species per nm². This is one patch of 1.2 nm² of one glass, whose sites differ from each other and from other patches'.", "definition": "A binding energy is the energy that takes one electron out of that atom's core shell, with the other electrons relaxed and the nuclei held, as in the main line of an X-ray photoelectron spectrum (XPS). It counts from the clean face's vacuum level, with the substrate's own lines held where they are on the clean face, as spectra are aligned in practice. A measured spectrum counts from the sample's Fermi level, and so lies several eV lower, so it's the distances between the lines here, the substrate's included, that compare with one. A shift is this line less the other, so that a positive one is a higher binding energy. Its initial-state part is the change in the depth of the shell's Kohn–Sham level without a hole, and its final-state part is the rest, which is negative where the hole is better screened. Satellites, multiplets and vibrations are left out.", "method": "Plane-wave PAW DFT in VASP 6.6.1, in r²SCAN, HSE06 and PBEsol, all on that one structure, with a cutoff of 450 eV, real-space projectors, Gaussian smearing of 0.05 eV, the Γ point, and the Coulomb kernel cut off across the vacuum. The PAW files are O, Hf_sv_GW, H and C. Each energy is the difference of two self-consistent total energies, with and without the hole (ΔSCF). The hole is spherical and has no spin, and the rest of the core is frozen. The runs have no spin. The electron leaves the slab. Our own classical correction turns the thin slab, with a hole in every cell, into a thick solid with one hole. It treats the hole as a charge in a layered dielectric (after Komsa and Pasquarello, Phys. Rev. Lett. 110, 095505, 2013), whose permittivity is the slab's own answer to a field in r²SCAN. With a hole the bands' fillings are held, with few or no empty bands, so VASP's warnings of too few bands and of their order are expected. The energy is minimised until a step gains under 3 meV, or for at most 16 steps (twice, if those still gain over 30), in PBEsol from the ground state's orbitals, and then in each other functional from the last one's. That aims at the state which grows out of the ground state, though where the hole pulls an empty level down, electrons can drift into it. Charges are Bader's, from critic2, and count the hole's own. They're only a rough guide to a shift, since a hole makes its atom's basin swell, and the border between two atoms of one element moves easily. So a species' gain of Bader electrons overstates what the hole draws from the slab, most of all where its atom is bonded to the surface. A bond here is a distance within about 0.4 Å of the sum of two covalent radii.", "scale": "The calculation gives only differences, so each functional is made to match one measured line of each element, which no shift depends on: O 1s at 539.9 eV in H2O gas (as given by Ozaki et al., 2016); C 1s at 290.84 eV in CH4 gas (as given by Wang and Chong, 2025); Hf 4f7/2 at 14.2 eV from the Fermi level in hafnium (as given by the X-Ray Data Booklet), with HSE06 made to match r²SCAN on HfCl4 gas instead. ", "known_errors": "Our lab check was on OH, water and small molecules on oxides, half of them on TiO₂. r²SCAN missed 14 measured shifts between two lines of one element in one sample by 0.30 eV on average, or 11% of their mean size (HSE06 by 0.31 eV and PBEsol by 0.29 eV), and by 1.1 at most, and had the right sign in 14 of the 14 of 0.2 eV or more. It missed 4 distances between lines of unlike elements by 0.34 eV on average, or 0.16% (HSE06 by 0.26 eV and PBEsol by 0.53 eV), and by 0.5 at most. That met our own marks. It had no case like this one, with such a species on this sort of substrate, so these values' errors may be larger. A transition metal's own line in a compound is less sure: r²SCAN missed 6 measured shifts of Ti, Cr, Fe and Co between gases by 0.45 eV on average, or 18% (HSE06 by 0.30 eV). The scale of Hf is set in a metallic crystal, and carries over to other materials less well. On such scales r²SCAN's binding energies of gases were off from measurements by -0.1 to +0.1 eV for Sn, -1.2 to -0.3 eV for Ti, -1.1 to -0.3 eV for Cr, +0.3 to +0.4 eV for Fe and +0.2 to +0.9 eV for Co (at most 0.3%), and no other element was tested. A distance between such a line and another element's has that error too, and shifts between like compounds should be surer. On the molecules by which we chose the PAW files, r²SCAN's shifts differed on average from those of all-electron PySCF, whose whole core relaxes, by 0.03 eV for O (2%; 8 molecules; 0.05 eV in the final-state part alone), 0.05 eV for C (1%; 10 molecules; 0.03 eV in the final-state part alone) and 0.04 eV for Hf (2%; 3 molecules; 0.25 eV in the final-state part alone). In tests on a few insulators and semiconductors, a line moved by 0.03 eV on average and 0.16 at most with the holes twice as far apart, at the same coverage (21 holes, in PBEsol); by 0.03 eV on average and 0.10 at most with a thicker slab (9 holes, in PBEsol); by 0.01 eV on average and 0.08 at most with a finer k-mesh (15 holes, in PBEsol); by 0.03 eV on average and 0.13 at most with a cutoff of 600 eV and exact projectors (9 holes, in r²SCAN). Between our thin slabs of one compound, the distance of the substrate's own lines from each other varies by up to about 0.4 eV (0.7 in SrTiO₃). No shift of a surface species from a free molecule was checked against measurements, and such a one also has the error of the face's vacuum level. The lines are for this coverage, and include the field of the species in the other cells. In three PBEsol tests outside metals, a quarter of the coverage moved a line by 0.14 to 0.37 eV, or 14 to 27% of the species' change to the vacuum level. A line also depends on its structure: bonds 0.02 Å shorter moved one molecule's Hf 4f by 0.22 eV.", "substrate": {"about": "Its own lines are of a hole on one atom near the clean slab's middle, which is only 6 Å under its outermost atoms, moved by their initial-state shifts to the mean of that element's atoms there.", "binding_energy_eV": {"Hf 4f7/2": {"r²SCAN": 20.53, "HSE06": 20.5, "PBEsol": 20.19}, "O 1s": {"r²SCAN": 534.35, "HSE06": 534.35, "PBEsol": 534.51}}, "standard_deviation_of_those_atoms'_levels_in_r²SCAN_eV": {"Hf": 0.2, "O": 0.3}, "electronic_permittivity_in_the_slab's_middle_in_r²SCAN": 4.4, "change_of_the_vacuum_level_from_the_clean_face's_in_r²SCAN_eV": 0.48}, "lines": [{"line": "O 1s", "atom": "O1", "which_is": "O in CO2, bonded to C, and to Hf of the surface", "atoms_like_it_with_itself": 1, "bond_lengths_ang": {"C": [1.3], "surface Hf": [2.03]}, "height_over_the_clean_face's_outermost_heavy_atom_ang": -1.2, "binding_energy_eV": {"r²SCAN": 536.27, "HSE06": 536.27, "PBEsol": 536.28}, "shifts": [{"from": "the substrate's own line", "eV": {"r²SCAN": 1.92, "HSE06": 1.92, "PBEsol": 1.77}, "initial-state_part_in_r²SCAN_eV": 0.77, "final-state_part_in_r²SCAN_eV": 1.15}, {"from": "free CO2's O bonded to C", "eV": {"r²SCAN": -5.18, "HSE06": -5.16, "PBEsol": -5.14}, "initial-state_part_in_r²SCAN_eV": -2.65, "final-state_part_in_r²SCAN_eV": -2.53}], "in_r²SCAN": {"bader_charge_without_and_with_the_hole_e": [-1.28, -0.73], "species'_gain_of_bader_electrons_with_the_hole": 0.35, "correction_for_the_hole's_images_already_included_eV": 2.68}}, {"line": "C 1s", "atom": "C2", "which_is": "C in CO2, bonded to 2 O, and to O of the surface", "atoms_like_it_with_itself": 1, "bond_lengths_ang": {"O": [1.23, 1.3], "surface O": [1.32]}, "height_over_the_clean_face's_outermost_heavy_atom_ang": -0.3, "doubt": "Its energy was slow to settle, probably as electrons drifted into a level that the hole pulls down. So every functional's value may include some or all of that transfer, and a measured line may be split, or lie higher. ", "binding_energy_eV": {"r²SCAN": 294.15, "HSE06": 294.44, "PBEsol": 293.92}, "shifts": [{"from": "free CO2's C bonded to 2 O", "eV": {"r²SCAN": -3.47, "HSE06": -3.47, "PBEsol": -3.45}, "initial-state_part_in_r²SCAN_eV": -0.94, "final-state_part_in_r²SCAN_eV": -2.53}], "in_r²SCAN": {"bader_charge_without_and_with_the_hole_e": [2.33, 1.01], "species'_gain_of_bader_electrons_with_the_hole": 0.87, "correction_for_the_hole's_images_already_included_eV": 2.77}}, {"line": "O 1s", "atom": "O3", "which_is": "O in CO2, bonded to C", "atoms_like_it_with_itself": 1, "bond_lengths_ang": {"C": [1.23]}, "hydrogen_bonds": ["accepted from O, 1.56 Å from the H"], "height_over_the_clean_face's_outermost_heavy_atom_ang": -0.2, "binding_energy_eV": {"r²SCAN": 535.89, "HSE06": 535.87, "PBEsol": 535.92}, "shifts": [{"from": "the substrate's own line", "eV": {"r²SCAN": 1.54, "HSE06": 1.52, "PBEsol": 1.41}, "initial-state_part_in_r²SCAN_eV": 0.03, "final-state_part_in_r²SCAN_eV": 1.51}, {"from": "free CO2's O bonded to C", "eV": {"r²SCAN": -5.55, "HSE06": -5.55, "PBEsol": -5.5}, "initial-state_part_in_r²SCAN_eV": -3.39, "final-state_part_in_r²SCAN_eV": -2.16}], "in_r²SCAN": {"bader_charge_without_and_with_the_hole_e": [-1.25, -0.7], "species'_gain_of_bader_electrons_with_the_hole": 0.32, "correction_for_the_hole's_images_already_included_eV": 2.79}}, {"line": "Hf 4f7/2", "atom": "Hf4", "which_is": "surface Hf bonded to 5 O, and to O of the species", "atoms_like_it_with_itself": 1, "bond_lengths_ang": {"O": [2.04, 2.05, 2.11, 2.16, 2.18], "species O": [2.03]}, "height_over_the_clean_face's_outermost_heavy_atom_ang": -3.1, "binding_energy_eV": {"r²SCAN": 21.0, "HSE06": 21.03, "PBEsol": 20.63}, "shifts": [{"from": "the substrate's own line", "eV": {"r²SCAN": 0.48, "HSE06": 0.53, "PBEsol": 0.44}, "initial-state_part_in_r²SCAN_eV": 0.35, "final-state_part_in_r²SCAN_eV": 0.13}], "in_r²SCAN": {"bader_charge_without_and_with_the_hole_e": [2.66, 2.8], "correction_for_the_hole's_images_already_included_eV": 2.41}}, {"line": "O 1s", "atom": "O5", "which_is": "surface O bonded to H, and to C of the species", "atoms_like_it_with_itself": 1, "bond_lengths_ang": {"H": [1.01], "species C": [1.32]}, "hydrogen_bonds": ["donated to O, 1.59 Å from the H"], "height_over_the_clean_face's_outermost_heavy_atom_ang": 0.5, "binding_energy_eV": {"r²SCAN": 537.3, "HSE06": 537.33, "PBEsol": 537.27}, "shifts": [{"from": "the substrate's own line", "eV": {"r²SCAN": 2.96, "HSE06": 2.98, "PBEsol": 2.76}, "initial-state_part_in_r²SCAN_eV": 1.25, "final-state_part_in_r²SCAN_eV": 1.71}], "in_r²SCAN": {"bader_charge_without_and_with_the_hole_e": [-1.26, -0.74], "correction_for_the_hole's_images_already_included_eV": 2.87}}], "agreement_of_the_functionals": {"shifts_whose_sign_they_agree_on": 7, "shifts_whose_sign_they_disagree_on": 0, "their_mean_span": "0.10 eV, or 3% of the shifts' mean size"}, "clean_face's_top_atoms'_binding_energies_in_r²SCAN_eV": ["O bonded to H and 2 Hf, 2.6 Å deep: 535.39", "O bonded to H and 2 Hf, 1.3 Å deep: 536.52", "Hf bonded to 6 O, 3.3 Å deep: 20.79", "O bonded to H and Hf, 1.5 Å deep: 535.20", "Hf bonded to 7 O, 3.3 Å deep: 20.74", "O bonded to 3 Hf, 3.4 Å deep: 534.43", "O bonded to 4 Hf, 3.5 Å deep: 533.94", "O bonded to 4 Hf, 3.2 Å deep: 534.44"], "structure": {"about": "In Å, with z along the outward normal. The atoms with lines are numbered, and the rest of the species and the slab's nearest atoms follow.", "cell_ang": [[11.045, 0.0, 0.0], [-0.301, 10.819, 0.0], [0.0, 0.0, 24.0]], "atoms": ["O1 0.00 0.00 0.00", "C2 -0.34 0.89 0.89", "O3 0.17 2.01 0.96", "Hf4 0.39 -0.54 -1.92", "O5 -1.28 0.53 1.74", "H -1.61 -0.40 1.54", "H -0.57 3.16 0.21", "O 2.42 -0.35 -1.70", "O -0.32 -0.31 -3.82", "O -1.26 -1.78 -1.49", "O 1.20 -2.46 -2.48", "O 0.80 1.55 -2.39", "H -1.36 -2.21 -2.41", "O -0.77 3.84 -0.49", "O -2.32 -1.81 1.33", "H -3.97 -0.25 0.69", "H -1.99 -2.41 2.00", "Hf 3.16 -2.03 -2.73", "Hf 0.30 1.52 -4.53", "Hf 3.07 1.43 -2.52", "O -1.32 -2.90 -3.70", "O 2.32 0.93 -4.48", "O -4.05 -0.67 -0.17", "Hf 0.51 3.79 -2.12"]}, "run_times": ["the ground state of a slab in VASP, in PBEsol and then r²SCAN and then HSE06, with its answer to a field (108 atoms): 1,735 s on 16 vCPUs (Intel Xeon).", "a core hole of a slab in VASP, in PBEsol and then r²SCAN and then HSE06, 5 runs (108 atoms): 1,320 to 2,217 s each on 16 vCPUs (AMD EPYC, Intel Xeon)."]}